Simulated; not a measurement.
{"formula": "Sr2ScAlS5", "space_group": "Cmc2_1", "property": "core-level shift in X-ray photoemission", "of": {"line": "Al 2p", "reference": "aluminium, in space group 225"}, "method": {"name": "r²SCAN without spin–orbit coupling, with a core electron taken out of one atom in a supercell of 54 atoms, and the valence electrons relaxed (ΔSCF). Our own script subtracts the reference crystal's result", "program": "VASP 6.6.1, with our DFT code and pydefect 0.10.1 for a charged supercell's images", "known_error": "In our tests on 31 lines of mostly covalent crystals with a gap and no oxygen or halogen, it missed the measured shifts by 0.3 eV on average, usually too high, and by about 0.9 in diamond, AlN and ZnS, while in ionic oxides most shifts were about 1 eV too high."}, "notes": ["The hole leaves the supercell charged. The screening part includes a correction of +0.37 eV for its periodic images, with the electrons' permittivity of 4.9 to 5.3 that our DFT code gives in r²SCAN.", "Counted from the valence band's top, as the known error's measurements of such crystals are too, a shift tells as much of that top as of the atom's charge. Counted from the Fermi level, as most spectra are, the line would lie higher by up to that top's real distance from the conduction band. The top is r²SCAN's, whose error differs between kinds of state, so a small shift between two crystals with unlike tops may be the functional's.", "A positive shift is a higher binding energy than the reference's. The initial-state part is from the level's depth in the ground state, and the screening part is positive where the hole is screened less well than in the reference. Satellites, vibrations and surfaces are left out.", "The level's depth is from the crystal's own cell, and the screening part from two runs of the supercell with the same settings, with the hole and without. There the hole's atom is a species of its own, and the others may have softer PAW files.", "The reference was calculated at its measured structure.", "The remaining notes are on the crystal's structure and ground state.", "The gap in r²SCAN is typically 20 to 30% too narrow, by our tests."], "values": {"binding_energy_from_the_valence_band_top_eV": 72.95, "binding_energy_shift_eV": 0.25, "initial_state_part_eV": -1.02, "screening_part_eV": 1.28, "counted_from": "the valence band's top", "reference_counted_from": "the Fermi level"}, "structure": {"cell": {"a": 3.864, "b": 17.317, "c": 12.316}, "sites": [["Sr", "4a", 0, 0.1164, 0], ["Sr", "4a", 0, 0.1298, 0.3616], ["Sc", "4a", 0, 0.2101, 0.6544], ["Al", "4a", 0, 0.4393, 0.2479], ["S", "4a", 0, 0.0495, 0.647], ["S", "4a", 0, 0.2919, 0.0176], ["S", "4a", 0, 0.3132, 0.3019], ["S", "4a", 0, 0.3516, 0.6769], ["S", "4a", 0, 0.5007, 0.4039]], "relaxed_in": "r²SCAN", "starting_structure": "a calculated one from the Alexandria database"}, "ground_state": {"method": "r²SCAN", "program": "our DFT code", "energy_above_hull_meV_per_atom": 12, "magnetic_order": "none"}, "run_times": {"this_property": ["Our DFT code, r²SCAN DFPT permittivity and Born charges with their ground state (18 atoms, 81 k-points, further k-points of its own for the field's response): 21 s on 16 vCPUs (AMD EPYC).", "pydefect, image-charge correction: 2 s on 4 vCPUs (AMD EPYC).", "Its runs, timed or not, include those on its reference."]}}